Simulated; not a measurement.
{"film": "amorphous In–Ga–Zn oxide (In:Ga:Zn = 5:1:3)", "defect": "one added H", "method": "Plane-wave PAW DFT in VASP 6.6.1, with the potentials In_d, Ga_d_GW, Zn, O and H, at 450 eV, in a periodic amorphous cell of about 72 metal atoms, made self-consistent at the one k-point (¼, ¼, ¼). Each run begins with a rough one in PBEsol, which in a charged cell gives a BRMIX warning, as it starts from neutral atoms. Every run is a single point at a structure that r²SCAN relaxed in our DFT code, in a cell that a learned potential had quenched. A defect's structure is a minimum from a search about one site. It needn't be the lowest there, nor its charge the stable one. The cell has one defect for about 100 O, and a uniform background cancels any charge. Its O are matched to the perfect film's by the least movement, which also names any vacant site, and a distance from the defect is from the nearest of that site and its H. r²SCAN and LAK are meta-GGAs, and HSE06 is a screened hybrid. A shift is a core electron's binding energy, as XPS sees it, less its element's mean in the perfect cell. An initial-state shift has no hole, and is that of the depth of r²SCAN's 1s level, for the metals too. A shift with the hole comes from the cost in total energy of taking an electron from one atom's O 1s, In 3d, Ga 2p or Zn 2p shell and out of the cell, while the valence electrons relax, without spin, and the atoms and the other core electrons are held. That cost less the 1s level's depth is set against its mean over eight O, or two atoms of that metal, drawn at random from the perfect cell, and the difference is added to the initial-state shift. A defect's cell is aligned with the perfect one on the levels of the half of the atoms that lie furthest from the defect. The atoms described are any hydroxyl's O, the nearest metal to any H on metal and, where electrons are trapped, the nearby metal or pair of metals whose spheres gain most s electrons in r²SCAN. Beside an H, those must also match the metals that hold the electrons in our DFT code. If that leaves no O or no metal, the most changed one is added, which is that within 4 Å whose 1s level the defect moves most, up or down. In, Ga and Zn count as bonded to O within 2.65, 2.35 and 2.5 Å, and to H within 2.45, 2.2 and 2.25, and H to O within 1.3.", "film's_making": "The film is modelled by 6 cubic, periodic and stoichiometric cells of 168 atoms, with no surface and no hydrogen of their own. A learned potential cooled each from a melt, at 10 K/ps from 1,900 to 700 K, at no pressure. 2 more of this film's cells were dropped for beginning to crystallise. r²SCAN relaxed the cells to zero pressure, though a cube keeps a shear stress of about 1 GPa, and aged them: it put a vacancy (neutral, and +2) or a proton at each O, or a hydride beside each metal atom, relaxed, undid that and relaxed again, and kept any form that was over 0.04 eV lower with no O–O or metal–metal bond. A wider search can still find lower ones. A sputtered or ALD film isn't made so, and its structure may differ.", "known_errors": "An initial-state shift can have the wrong sign beside a defect: in our first 450 or so defects, r²SCAN's hole added 0.4 to 1.0 eV at a hydroxyl, and took 0.3 to 1.0 eV from a metal with trapped electrons, 0.2 ± 0.1 from a hydride's metal and 0.1 ± 0.2 from an O beside a vacancy. Beside a charged defect that was alone, with no free carriers, the shifts would be roughly 0.2 eV higher for each positive charge and lower for each negative one, which can be 100% of them, and that isn't added. The few drawn atoms leave the zero of the shifts with a hole unsure by about 0.04 eV, or 8% of a shift of 0.5 eV. In five defects' cells, a cutoff of 600 eV or four k-points moved r²SCAN's shifts by at most 0.01 eV, or 2% of their mean size. Between gases, such shifts were within about 5% of those of PySCF with all electrons, though each metal had only two or three gases. No larger cell was tried, and no second code has repeated a film.", "lab_check": "Against hydroxyls' measured O 1s shifts in eight crystalline hydroxides and oxyhydroxides, r²SCAN's were 14% (0.16 eV) off on average, mostly too small, which passes our bar of 25%. LAK's and HSE06's were 12% off. In amorphous InGaZnO₄, ZnGa₂O₄ and ZnAl₂O₄, seven separations of O 1s from a metal's line, less the same in that metal's own oxide, were 92% (0.23 eV) off in r²SCAN, which misses that bar, though the sources themselves scatter by 0.1 to 0.3 eV. The shifts of metal–metal bonds in GaSe and InSe had the right sign and were 33% too small, but are too few for a test. No shift at a vacancy or a hydride was checked.", "series": "XPS shifts: added H atoms in amorphous In–Ga–Zn oxide (In:Ga:Zn = 5:1:3)", "cell": {"name": "cell 2, site 94", "atoms_with_no_defect": "In40 Ga8 Zn24 O96", "side_Å": 12.97, "film's_density_g/cm³": 6.31}, "charge": "−1", "hydrogen_is": "a hydroxyl", "atoms_within_4_Å_of_the_defect_or_described_below,_by_their_numbers_in_this_cell,_xyz_in_Å": "H 168: 0.00 0.00 0.00; O 119: -0.25 0.75 0.57; O 94: -0.96 -1.57 -1.11; Zn 71: 0.99 2.34 0.32; In 9: -2.35 1.16 -0.26; O 81: 1.91 -1.04 1.60; O 165: -0.23 1.49 -2.27; O 114: 2.30 -0.67 -1.69; Zn 62: -1.62 -2.02 1.42; In 36: 0.83 0.30 2.82; O 77: -2.90 -0.60 0.75; In 29: 3.16 -0.15 0.17; In 6: -1.05 -0.34 -2.98; O 123: 2.55 1.78 -0.72; O 90: -0.94 -1.01 2.89; O 82: 1.59 2.12 2.16; In 38: 1.81 1.11 -2.77; In 4: -0.09 -3.41 -1.00; O 166: -3.03 -0.09 -1.94; O 76: -2.18 2.27 1.82; Zn 54: -2.17 0.58 2.85; O 87: -0.37 -3.51 1.23; In 33: -3.22 -1.93 -0.96; In 8: 1.59 -3.04 1.85; O 137: 2.04 -3.34 -0.56; In 35: -1.39 3.32 -1.68", "about_this_form": ["In r²SCAN this form's highest filled level lies over the conduction edge or within 0.3 eV of it, so in a larger cell the band may take its electrons.", "Its H is bonded as at charge +1, and metals nearby trap the two further electrons. Except in Ga-rich films with no In, such forms nearly always lie over their site's form at +1 in HSE06, even with the Fermi level at the conduction edge.", "The film doesn't go back once this defect is undone, so its changes include a lasting rearrangement."], "atoms": [{"line": "O 1s of atom 119", "is": "a hydroxyl's O", "neighbours_(and_how_many_O_each_metal_has)": "Zn at 2.02 Å (4 O), In at 2.30 Å (5 O), In at 2.55 Å (6 O); H at 0.975 Å", "from_the_defect_Å": 0.97, "in_the_perfect_film": "Zn at 2.08 Å (4 O), In at 2.17 Å (6 O), In at 2.21 Å (5 O), In at 2.35 Å (6 O)", "moved_from_there_Å": 2.39, "initial-state_shift_in_r²SCAN_eV": 0.11, "of_which_the_change_from_the_perfect_film_eV": -0.09, "shift_with_the_hole_eV": {"r²SCAN": 0.66, "LAK": 0.77, "HSE06": 0.59}}, {"line": "In 3d of atom 35", "is": "a metal with a share of the trapped electrons", "neighbours": "O at 2.22, 2.22, 2.24 and 2.24 Å; nearest metal In at 2.75 Å", "from_the_defect_Å": 3.97, "in_the_perfect_film": "O at 2.02, 2.14, 2.15, 2.17 and 2.21 Å; nearest metal Zn at 3.01 Å", "moved_from_there_Å": 0.2, "s_electrons_gained_in_r²SCAN": 0.15, "initial-state_shift_in_r²SCAN_eV": 0.38, "of_which_the_change_from_the_perfect_film_eV": 0.19, "shift_with_the_hole_eV": {"r²SCAN": -0.33, "LAK": -0.34, "HSE06": -0.42}}, {"line": "In 3d of atom 9", "is": "a metal with a share of the trapped electrons", "neighbours": "O at 2.10, 2.21, 2.27, 2.30 and 2.36 Å; nearest metal In at 2.75 Å", "from_the_defect_Å": 2.64, "in_the_perfect_film": "O at 2.08, 2.09, 2.13, 2.13 and 2.17 Å; nearest metal Zn at 3.10 Å", "moved_from_there_Å": 1.02, "s_electrons_gained_in_r²SCAN": 0.05, "initial-state_shift_in_r²SCAN_eV": 0.13, "of_which_the_change_from_the_perfect_film_eV": 0.44, "shift_with_the_hole_eV": {"r²SCAN": -0.48, "LAK": -0.51, "HSE06": -0.6}}], "other_atoms_within_4_Å": {"columns": "the atom (and its neighbours), its distance from the defect in Å, its initial-state shift in r²SCAN, and the change in that from the perfect film, in eV", "rows": ["O 94 (In3, was In3Zn) 2.15 -0.50 -0.28", "Zn 71 (4 O) 2.56 -0.23 -0.06", "O 81 (In3) 2.70 -0.09 0.07", "O 165 (In3) 2.72 -0.72 -0.47", "O 114 (In3) 2.93 -0.92 -0.07", "Zn 62 (4 O, was 5 O) 2.96 0.14 0.35", "In 36 (6 O) 2.96 -0.16 0.20", "O 77 (In2Zn2, was In2Zn3) 3.06 -0.09 0.14", "In 29 (5 O) 3.16 -0.33 0.04", "In 6 (6 O) 3.17 -0.30 -0.56", "O 123 (In3Zn) 3.20 -0.14 -0.02", "O 90 (In2Zn2) 3.20 -0.11 0.21", "O 82 (In2Zn, was InZn2) 3.42 -0.46 -0.11", "In 38 (6 O) 3.48 -0.43 -0.22", "In 4 (6 O) 3.55 -0.07 0.01", "O 166 (In3Zn) 3.60 -0.21 -0.15", "O 76 (InZn3) 3.63 0.01 0.11", "Zn 54 (4 O, was 5 O) 3.63 -0.17 0.39", "O 87 (In3Zn) 3.73 0.19 0.30", "In 33 (6 O) 3.88 0.27 0.24", "In 8 (5 O) 3.90 0.63 0.09", "O 137 (In4) 3.95 0.22 0.16"]}, "initial-state_shifts_in_r²SCAN_of_the_cell's_95_O_other_than_a_hydroxyl's": {"mean_change_from_the_perfect_film_of_the_12_within_4_Å_eV": -0.01, "greatest_eV": {"here": 1.03, "at_the_same_sites_in_the_perfect_film": 1.08}, "number_over_+0.8_eV": {"here": 2, "at_the_same_sites_in_the_perfect_film": 2}}, "rough_addition_to_the_shifts_beside_the_defect_if_it_were_alone,_with_no_background_or_free_carriers,_as_a_point_charge_in_the_film's_calculated_static_permittivity_eV": -0.18, "mean_seconds_for_one_hole_on_16_vCPUs,_with_the_last_two_starting_from_r²SCAN's_orbitals": {"the start in PBEsol": 195, "r²SCAN": 377, "LAK": 443, "HSE06": 2037}, "run_times": ["r²SCAN ground state, with core levels and field gradients, in VASP, 2 runs (168 to 169 atoms): 553 to 593 s each on 16 vCPUs (Intel Xeon).", "single points with a core hole in r²SCAN, then LAK, then HSE06, in VASP, 3 runs (169 atoms): 2,516 to 3,697 s each on 16 vCPUs (AMD EPYC, Intel Xeon).", "LAK ground state, with core levels and field gradients, in VASP (169 atoms): 822 s on 16 vCPUs (AMD EPYC).", "HSE06 ground state, with core levels and field gradients, in VASP (169 atoms): 3,940 s on 16 vCPUs (AMD EPYC)."]}